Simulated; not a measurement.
{"formula": "RbHoSnTe3", "space_group": "P2_1/m", "property": "relaxed structure and formation energy", "method": {"name": "r²SCAN+rVV10", "program": "our DFT code"}, "notes": ["A learned potential took the relaxation's first steps, and DFT finished it. No distortion of lower symmetry was looked for, except any that an order of spins or orbitals brings, so the crystal may be unstable against one.", "The values with spin–orbit coupling rest on a further run, with no atom moved. All the others leave it out. In our tests on six compounds, our DFT code and VASP differed by 0.01 eV per atom on average in the coupling's effect on the formation energy.", "The hull is built from a list of measured and predicted phases of these elements, in the same method. Most of those were relaxed by a learned potential and then loosely by DFT, which in a few left the potential's cell as it was.", "A label such as Te1 counts that element's sites, in the structure's order.", "Our list of phases has no other structure of this formula, so none was compared.", "Ho is calculated as trivalent, with its 4f electrons held in the core, so their moment and levels are left out. Its PAW file is pslibrary's, regenerated with an added f projector that was set by agreement with VASP.", "Holding 4f in the core leaves false steps in formation energy from one lanthanide to the next. The energy above the hull mostly cancels these steps. A frozen 4f shell overstates the lanthanides' contraction. In our r²SCAN tests against measured cells, insulators' volumes were typically 2% too large with Pr or Nd and 1 to 2% too small with Dy to Tm, against 0.5% too large with Y, La or Lu.", "Without spin–orbit coupling, a narrow gap in r²SCAN+rVV10 of a compound of Sb, Te, Hg or Tl can be too wide as well as too narrow.", "Its values with spin–orbit coupling are our DFT code's without it, plus the changes that VASP finds in r²SCAN, since our DFT code can't add it with our PAW files that hold 4f electrons in the core."], "values": {"formation_energy_eV_per_atom": -1.167, "energy_above_hull_meV_per_atom": 22, "band_gap_eV": 1.1, "gap_is_direct": false, "least_direct_gap_eV": 1.14, "density_g_per_cm3": 5.51, "volume_Å3_per_atom": 37.76, "magnetic_order_without_4f_moments": "none", "formation_energy_with_spin_orbit_eV_per_atom": -1.154, "band_gap_with_spin_orbit_eV": 1.01, "least_direct_gap_with_spin_orbit_eV": 1.01, "dimensions_of_bonding": 3, "is_polar": false, "nearest_neighbours_Å": {"Sn–Te": 2.84, "Ho–Te": 3.02, "Rb–Te": 3.61}, "neighbours": {"Rb": "7 Te at 3.61 to 3.99 Å and 1 Sn at 3.69 Å", "Ho": "6 Te at 3.02 to 3.11 Å [HoTe₆ octahedron]", "Sn": "3 Te (1 at 2.84 and 2 at 2.97 Å) and 2 Sn at 3.20 Å [SnTe₃, with angles of 95 and 100°]", "Te1": "1 Sn at 2.84 Å, 2 Ho at 3.10 Å and 2 Rb at 3.75 Å", "Te2": "3 Ho (1 at 3.02 and 2 at 3.04 Å) and 2 Rb at 3.61 Å", "Te3": "2 Sn at 2.97 Å, 1 Ho at 3.11 Å and 3 Rb (1 at 3.85 and 2 at 3.99 Å)"}, "lowest_mixture_of_other_formulas": [{"formula": "RbHoTe2", "space_group": "R-3m", "share_of_atoms": 0.667, "formation_energy_eV_per_atom": -1.641, "structure_is_by_analogy": true}, {"formula": "SnTe", "space_group": "Fm-3m", "share_of_atoms": 0.333, "formation_energy_eV_per_atom": -0.283, "structure_is_from": "the Materials Project"}], "energy_above_that_mixture_meV_per_atom": 22}, "structure": {"cell": {"a": 9.381, "b": 4.386, "c": 11.666, "beta": 109.28}, "sites": [["Rb", "2e", 0.2208, 0.25, 0.2694], ["Ho", "2e", 0.632, 0.25, 0.1566], ["Sn", "2e", 0.129, 0.25, 0.5534], ["Te", "2e", 0.1212, 0.25, 0.7943], ["Te", "2e", 0.6051, 0.25, 0.8912], ["Te", "2e", 0.6511, 0.25, 0.4282]], "relaxed_in": "r²SCAN+rVV10", "before_relaxation": {"source": "a calculated one from the Alexandria database", "space_group": "P2_1/m", "cell": {"a": 9.568, "b": 4.437, "c": 11.959, "beta": 109.57}, "sites": [["Rb", "2e", 0.2215, 0.25, 0.2665], ["Ho", "2e", 0.6323, 0.25, 0.1547], ["Sn", "2e", 0.1303, 0.25, 0.5572], ["Te", "2e", 0.1234, 0.25, 0.7955], ["Te", "2e", 0.6019, 0.25, 0.8924], ["Te", "2e", 0.6522, 0.25, 0.4219]]}}, "notes_on_the_results": {"notes": ["Through its 6 Te, Ho shares edges with 4 Ho and 2 Sn. Through its 3 Te, Sn shares edges with 2 Ho, and corners with 2 Sn (Sn–Te–Sn 95°). That count leaves out Rb.", "The formation energy is relative to bcc Rb, hcp Ho (taken without spin, though weak 5d moments would lower that metal by about 20 meV per atom in r²SCAN with 4f frozen), grey Sn and trigonal Te.", "No moments survive from a start with parallel spins.", "The band gap is indirect, from a point near k = (0.48, 0.08, −0.45) to a point near k = (0.07, 0, 0.2). The least direct gap lies at Γ. Here k is in the reciprocal axes of the conventional cell.", "In VASP's r²SCAN, the gap with spin–orbit coupling is 1.03 eV, against 1.12 eV without it."], "on_the_method": {"known_error": "On compounds with a large volume per atom in our tests, it missed measured formation enthalpies by 0.06 eV per atom and volumes by 1.7% on average. Its competing phases and elements may have used any of our builds. Put on one zero, their energies agreed within 0.13 meV per atom in nine of ten, but about one magnetic run in fifty ended in another state."}}, "run_times": {"relaxation_and_ground_state": ["The learned potential PET-OMat, first guess at the structure, which DFT may not use (12 atoms): 12 s on 4 vCPUs (AMD EPYC).", "Our DFT code, r²SCAN+rVV10 single point (12 atoms, 24 k-points, spin-polarised): 12 s on 4 vCPUs (AMD EPYC).", "Our DFT code, r²SCAN+rVV10 relaxation, 2 runs (12 atoms): 8 s (96 k-points, 2 steps) and 10 s (24 k-points, 8 steps) on 16 vCPUs.", "Our DFT code, r²SCAN+rVV10 single point with band energies, 3 runs (12 atoms, 24 k-points): from 6 s (bands at 34 k-points) to 20 s (bands at 73 k-points) on 16 vCPUs, summing to 33 s.", "Our DFT code, r²SCAN+rVV10 single point with band energies (12 atoms, 24 k-points, bands at 11 k-points): 11 s on 4 vCPUs (AMD EPYC)."]}}